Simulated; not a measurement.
{"formula": "LaSnF5", "space_group": "C2/c", "property": "refractive index and optical absorption", "method": {"name": "r²SCAN by independent particles, moved to HSE06's gap, without excitons, local fields, phonons or spin–orbit coupling", "program": "dft", "known_error": "In our tests on 54 crystals with direct gaps over 1.2 eV, it missed the refractive index measured below the gap by 3% on average, while Abbe numbers were about a quarter too high, and absorption near the edge was often only half the measured."}, "notes": ["r²SCAN misplaces the f levels of La, so the transitions from or to them are unreliable.", "The onsets rest on HSE06's gap, which is too narrow in such halides, and leave out excitons, which lower a real edge and so take back part of that error. In our tests on five, that gap lay from 1.5 eV under the measured edge of absorption to 0.3 above it.", "Coordinates of k are in the reciprocal axes of the conventional cell.", "The remaining notes are on the crystal's structure and ground state.", "The gap of a halide in r²SCAN is typically 25 to 35% too narrow, by our tests."], "structure": {"cell": {"a": 9.171, "b": 7.633, "c": 9.032, "beta": 109.49}, "sites": [["La", "4a", 0, 0, 0], ["Sn", "4e", 0, 0.4842, 0.25], ["F", "4e", 0, 0.9281, 0.25], ["F", "8f", 0.0502, 0.2868, 0.1126], ["F", "8f", 0.2407, 0.4288, 0.4067]], "relaxed_in": "r²SCAN", "starting_structure": "a calculated one from the Alexandria database"}, "values": {"refractive_index_at_long_wavelengths": 1.55, "electronic_permittivity": 2.42, "refractive_index_at_589_nm": 1.58, "refractive_index_at_589_nm_by_polarisation": {"along b": 1.54, "along a": 1.59, "perpendicular to the ab plane": 1.6}, "birefringence_at_long_wavelengths": 0.052, "birefringence_at_589_nm": 0.059, "abbe_number": 33, "onset_of_direct_absorption_at_1_per_μm_eV": 5.2, "onset_above_band_gap_eV": 0.07, "onset_of_direct_absorption_at_10_per_μm_eV": 5.32, "direct_absorption_at_589_nm_per_μm": 0, "efficiency_of_an_ideal_solar_cell_0.5_μm_thick_by_direct_absorption_percent": 0.0}, "ground_state": {"method": "r²SCAN", "program": "dft", "energy_above_hull_meV_per_atom": 151, "magnetic_order": "none"}, "notes_on_the_results": {"notes": ["Every transition is moved up by 0.74 eV, which makes the least direct gap 5.20 eV, as in HSE06. The band gap in HSE06 is 5.14 eV, and without phonons nothing is absorbed between the two.", "The transition across r²SCAN's least direct gap, at the zone-boundary point k = (1, 0, 0), is allowed: its Kane energy 2|p|²/m is 1.62 eV, as a mean over polarisations.", "Some polarisation reaches 1 per μm at 5.20 eV, and at 5.61 eV all of them do, a spread of 0.41 eV. The first polarisation lies at 13° from c and the last at 30° from a, 88° apart.", "Up to 12 eV, the mean ε₂, smoothed by 0.1 eV, has 5 peaks, of which the lowest in energy and the most prominent are 1.5 at 5.6 eV, 2.0 at 7.4 eV, 2.3 at 8.0 eV and 2.7 at 10.5 eV."]}, "run_times": {"this_property": ["HSE06 single point with band energies (14 atoms, 24 k-points, bands at 5 k-points): 11 s on 16 vCPUs (AMD EPYC).", "r²SCAN single point with independent-particle optics (14 atoms, 63 k-points, 141 bands, k·p interpolation between the k-points): 66 s on 4 vCPUs (AMD EPYC).", "r²SCAN single point with independent-particle optics (14 atoms, 63 k-points, 1 k-point for the optics, 54 empty bands): 21 s on 4 vCPUs (Intel Xeon).", "Together these used 8.7 vCPU-minutes."]}}